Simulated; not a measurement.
{"formula": "RhGa3", "space_group": "P4_2/mnm", "property": "relaxed structure and ground state", "method": {"name": "PBEsol", "program": "dft", "in_general": "The crystal is relaxed with density functional theory in a plane-wave PAW code, using PBEsol, a GGA functional, with spin. DFT starts from a learned potential's guess (PET-MAD or PET-OMat) where that lies near the starting structure, and from the starting structure too where the guess goes far. A few collinear magnetic orders are tried wherever a moment survives, and the relaxation keeps the starting symmetry unless such an order lowers it. All this is at 0 K, for perfectly ordered crystals, without zero-point energy, spin–orbit coupling, a Hubbard U or long-range dispersion forces."}, "structure": {"cell": {"a": 6.462, "c": 6.542}, "sites": [["Rh", "4f", 0.1579, 0.1579, 0], ["Ga", "4c", 0, 0.5, 0], ["Ga", "8j", 0.3546, 0.3546, 0.2504]], "relaxed_in": "PBEsol", "starting_structure": "a calculated one from the Materials Project", "before_relaxation": {"space_group": "P4_2/mnm", "cell": {"a": 6.484, "c": 6.594}, "sites": [["Rh", "4f", 0.1601, 0.1601, 0], ["Ga", "4c", 0, 0.5, 0], ["Ga", "8j", 0.3571, 0.3571, 0.2493]]}}, "values": {"volume_Å3_per_atom": 17.07, "density_g_per_cm3": 7.59, "formation_energy_eV_per_atom": -0.435, "band_gap_eV": 0.0, "magnetic_order": "none"}, "notes_on_the_results": {"notes": ["Relaxed RhGa₃: space group P4_2/mnm, 16 atoms in the primitive cell, 17.07 Å³ per atom, 7.59 g/cm³", "Neighbours: Rh has 8 Ga (4 at 2.43 and 4 at 2.55 Å) and 1 Rh at 2.89 Å. Ga1 has 2 Rh at 2.43 Å (180° apart) and 8 Ga at 2.97 Å. Ga2 has 3 Rh (1 at 2.43 and 2 at 2.55 Å) and 5 Ga (1 at 2.66 and 4 at 2.97 Å).", "Formation energy: −0.435 eV per atom, from fcc Rh (space group Fm-3m) and α-Ga (space group Cmce).", "Magnetism: no moments survive from a start with parallel spins.", "Band gap (PBEsol): none, as the valence and conduction bands overlap, by at least 0.60 eV. The density of states at the Fermi level, averaged over about 0.1 eV, is 0.19 per eV per atom."]}, "run_times": {"this_calculation": ["PBEsol single point, 4 runs (16 atoms): from 6 s (128 k-points, light settings) to 13 s (320 k-points) on 4 vCPUs (AMD EPYC), summing to 35 s.", "PBEsol relaxation (16 atoms, 128 k-points, 7 steps): 18 s on 4 vCPUs (AMD EPYC).", "PBEsol single point with band energies, 2 runs (16 atoms, 180 k-points): 12 s (bands at 97 k-points) and 61 s (bands at 271 k-points) on 16 vCPUs (AMD EPYC).", "PBEsol single point with band energies, 2 runs (16 atoms, 180 k-points): 11 s (bands at 11 k-points) and 13 s (bands at 14 k-points) on 4 vCPUs (AMD EPYC).", "Together these used 25 vCPU-minutes."]}}